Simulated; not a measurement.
{"formula": "BaNbO2N", "space_group": "P4mm", "property": "Bader charges", "method": {"name": "r²SCAN, with Bader's analysis of the density", "program": "our DFT code", "known_error": "In our tests on over 100 crystals, our DFT code's and VASP's mean charges of an element differed by 0.01 e in the median, and by about 0.3 e at most, in perchlorates, where our DFT code's match a calculation with all the electrons."}, "notes": ["A Bader charge is not an oxidation state: in a salt it's usually smaller, and in an alloy it also counts how the atoms share the space.", "Our own script averages the atoms' charges, and gives any maximum of the density on a bond between two like atoms of a non-metal or metalloid to those atoms.", "The remaining notes are on the crystal's structure and ground state.", "The gap in r²SCAN is typically 20 to 30% too narrow, by our tests."], "values": {"mean_charges_e": {"Ba": 1.56, "Nb": 2.57, "O": -1.33, "N": -1.48}, "mean_basin_volumes_Å3": {"Ba": 22.0, "Nb": 10.0, "O": 13.2, "N": 14.9}}, "structure": {"cell": {"a": 4.051, "c": 4.468}, "sites": [["Ba", "1a", 0, 0, 0], ["Nb", "1b", 0.5, 0.5, 0.4876], ["O", "2c", 0.5, 0, 0.5597], ["N", "1b", 0.5, 0.5, 0.0855]], "relaxed_in": "r²SCAN", "starting_structure": "a calculated one from the Open Quantum Materials Database"}, "ground_state": {"method": "r²SCAN", "program": "our DFT code", "energy_above_hull_meV_per_atom": 25, "magnetic_order": "none"}, "notes_on_the_results": {"notes": ["The remaining notes are on the crystal's structure and ground state.", "The crystal lies 25 meV per atom above another structure of this formula, one from our own calculations in space group Pmc2_1."]}, "run_times": {"this_property": ["Our DFT code, r²SCAN single point with Bader charges (5 atoms, 490 k-points): 8 s on 4 vCPUs (AMD EPYC)."]}}